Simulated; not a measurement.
{"formula": "Cs3PdO2", "space_group": "Pnnm", "property": "effective masses", "method": {"name": "r²SCAN+rVV10 without spin–orbit coupling or phonons, as the bare bands' conductivity masses, averaged over each edge's carriers at 300 K", "program": "The DFT code and BoltzTraP2 26.3.1"}, "notes": ["A carrier's mass is the harmonic mean over directions.", "The distance to the next band is the least at one k-point, among the states within 0.1 eV of the edge.", "The masses are averaged over magnetic domains.", "The moments are held in their order, which a real crystal may have lost at 300 K. Another order, even of nearly the same energy, can halve or double a heavy mass.", "Values are capped at 50 mₑ. A heavier mass is only rough, and the interpolation's noise can make it far too light.", "The remaining notes are on the crystal's structure and ground state.", "Without a U, the gap in r²SCAN+rVV10 of a compound with moments on an open d shell can be several times too narrow.", "r²SCAN+rVV10 can choose the wrong magnetic order, or give one to a crystal that really has none."], "caution": "Some of these results are doubtful; see the notes after them.", "structure": {"cell": {"a": 6.244, "b": 11.593, "c": 4.674}, "sites": [["Cs", "2a", 0, 0, 0], ["Cs", "4g", 0.412, 0.2308, 0], ["Pd", "2c", 0, 0.5, 0], ["O", "4g", 0.2355, 0.6095, 0]], "relaxed_in": "r²SCAN+rVV10", "starting_structure": "a calculated one from the Alexandria database"}, "values": {"electron_mass_mₑ": 7.2, "electron_masses_by_direction_mₑ": {"along a": 4.1, "along c": 6.2, "along b": "over 50"}, "electron_density_of_states_mass_mₑ": 6.9, "effective_density_of_conduction_states_at_300_K_per_cm3": 4.6e+20, "distance_to_the_next_conduction_band_of_its_spin_eV": 0.0, "hole_mass_mₑ": 6.5, "hole_masses_by_direction_mₑ": {"along a": 4.7, "along c": 5.5, "along b": 16}, "hole_density_of_states_mass_mₑ": 8.4, "effective_density_of_valence_states_at_300_K_per_cm3": 6.1e+20, "distance_to_the_next_valence_band_of_its_spin_eV": 0.0}, "ground_state": {"method": "r²SCAN+rVV10", "program": "dft", "energy_above_hull_meV_per_atom": 36, "magnetic_order": "antiferromagnetic"}, "notes_on_the_results": {"notes": ["Electrons: 4.09 mₑ along a, 6.20 along c and 77 along b, with a harmonic mean of 7.16. Their density-of-states mass, with all bands and valleys, is 6.92 mₑ. At the edge's own wavevector, the next band of its spin lies 0.02 eV higher. Among the states within 0.1 eV of the edge, that vertical distance falls to zero.", "The gap of these bands, 0.23 eV, is well under HSE06's, 1.69, but HSE06 can overstate the gaps of such compounds, so either may be the nearer.", "The real crystal may be a metal, without these band edges.", "The magnetic cell is twice as large as the crystal's primitive cell. That folds the bands, so the next band can be the same one, brought from another wavevector."], "on_the_method": {"known_error": "We have no test on magnets or on bands as narrow as its electrons' and holes', whose masses depend strongly on the functional, and whose real carriers often hop as small polarons."}}, "run_times": {"this_property": ["r²SCAN+rVV10 single point with band energies, 6 runs (24 atoms, 144 k-points, spin-polarised): from 32 s (bands at 17 k-points) to 4.5 min (bands at 320 k-points) on 16 vCPUs, summing to 13 min.", "BoltzTraP2, band interpolation and Boltzmann transport (24 atoms, 12 bands, 239 irreducible k-points): 4 s on 4 vCPUs (AMD EPYC).", "Together these used 3.4 vCPU-hours."]}}